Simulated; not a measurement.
{"formula": "Si2CN4", "space_group": "Aea2", "property": "a dopant's or impurity's charge states, levels and formation energy", "of": {"defect": "interstitial Cr"}, "series": ["Guests between the atoms in Si2CN4 (Aea2)", "Cr between the atoms in different crystals"], "results": {"r²SCAN": {"method": {"name": "r²SCAN supercell at one k-point, searched from several starting structures in PBEsol, corrected for its size, and set against HSE06's band edges, with the energies of the states that are stable or nearly so from a larger supercell of 168 atoms", "program": "VASP 6.6.1 for the supercells and the alignment of the band edges, and our DFT code for the host's permittivities, gap in HSE06 and competing phases, with our own scripts for the search, the relaxations and the size correction", "known_error": "As it's run here, against 10 measured levels of interstitials (all in Si or Ge), this method was 0.08 eV off on average, or 7% of the gap (18% at worst), where guessing mid-gap is 27% off. Any that it didn't find in the gap (2) count as at its edge. That passed our mark. The tests of the method as it's run here weren't blind: the calculation, and our rules for which values count, were refined after results on those cases had been seen, though nothing was fitted to them. Formation energies were checked only for 8 interstitial 3d metals in Si, and were 0.43 eV (16%) from measured ones on average, and mostly too low.", "formation_energies": "They are VASP's, all raised by 0.01 eV, which is our DFT code's difference from it on single points at a charge of +1, each with its own elements. That is because VASP's PAW files here are lighter."}, "values": {"host_band_gap_in_HSE06_eV": 5.77, "stable_charges": [3, 2, 1, 0, -1, -2, -3, -4], "further_charges_may_be_stable": true, "transition_levels": [{"charges": "+3/+2", "above_valence_band_eV": 0.04, "below_conduction_band_eV": 5.73}, {"charges": "+2/+1", "above_valence_band_eV": 2.36, "below_conduction_band_eV": 3.42}, {"charges": "+1/0", "above_valence_band_eV": 2.98, "below_conduction_band_eV": 2.79}, {"charges": "0/-1", "above_valence_band_eV": 3.77, "below_conduction_band_eV": 2.0}, {"charges": "-1/-2", "above_valence_band_eV": 4.54, "below_conduction_band_eV": 1.23}, {"charges": "-2/-3", "above_valence_band_eV": 5.5, "below_conduction_band_eV": 0.28}, {"charges": "-3/-4", "above_valence_band_eV": 5.67, "below_conduction_band_eV": 0.1}], "formation_energy_with_fermi_level_at_valence_band_top_eV": {"+3": -1.43, "+2": -1.38, "+1": 0.97, "0": 3.96, "-1": 7.73, "-2": 12.27, "-3": 17.76, "-4": 23.43}, "formation_energy_with_fermi_level_in_mid_gap_eV": 3.86, "growth_for_these_energies": {"chemical_potentials_from_elements_at_0_K_eV": {"Cr": -1.75}, "in_equilibrium_with": ["the phases into which the crystal would decompose, in its place", "solid CrN from the Materials Project"]}, "unpaired_electrons": {"+3": 3, "+2": 4, "+1": null, "0": 2, "-1": 1, "-2": 2, "-3": 3, "-4": 2}, "capture_of_a_carrier": {"charge_before": 0, "captures": "hole", "zero_phonon_line_eV": 2.98, "relaxation_energy_eV": 1.54, "mean_phonon_energy_meV": 78, "huang_rhys_factor": 19.7, "classical_barrier_to_nonradiative_capture_eV": 0.34, "emission_peak_if_radiative_eV": 1.44, "emission_width_at_300_K_eV": 0.86}}, "bader_charges": {"method": "Bader's partition of r²SCAN's density in our DFT code, on VASP's structures and spins, in units of e. They are usually much smaller than formal charges.", "by_the_cell's_charge": {"+3": {"guest": 1.68, "nearest_neighbours": [{"element": "N", "count": 5, "mean_charge": -1.8, "in_the_perfect_crystal": -1.93}]}, "+2": {"guest": 1.4, "nearest_neighbours": [{"element": "N", "count": 5, "mean_charge": -1.87, "in_the_perfect_crystal": -1.93}]}, "+1": {"guest": 1.41, "nearest_neighbours": [{"element": "C", "count": 1, "mean_charge": 1.15, "in_the_perfect_crystal": 1.94}, {"element": "N", "count": 5, "mean_charge": -1.89, "in_the_perfect_crystal": -1.93}]}, "0": {"guest": 1.37, "nearest_neighbours": [{"element": "C", "count": 2, "mean_charge": 1.21, "in_the_perfect_crystal": 1.94}, {"element": "N", "count": 5, "mean_charge": -1.9, "in_the_perfect_crystal": -1.93}]}, "−1": {"guest": 1.36, "nearest_neighbours": [{"element": "C", "count": 3, "mean_charge": 1.25, "in_the_perfect_crystal": 1.94}, {"element": "N", "count": 5, "mean_charge": -1.92, "in_the_perfect_crystal": -1.93}]}, "−2": {"guest": 1.36, "nearest_neighbours": [{"element": "C", "count": 3, "mean_charge": 1.08, "in_the_perfect_crystal": 1.94}, {"element": "N", "count": 3, "mean_charge": -1.85, "in_the_perfect_crystal": -1.81}]}, "−3": {"guest": 1.31, "nearest_neighbours": [{"element": "C", "count": 4, "mean_charge": 1.16, "in_the_perfect_crystal": 1.94}, {"element": "N", "count": 4, "mean_charge": -1.87, "in_the_perfect_crystal": -1.81}]}, "−4": {"guest": 1.33, "nearest_neighbours": [{"element": "C", "count": 4, "mean_charge": 1.05, "in_the_perfect_crystal": 1.94}, {"element": "N", "count": 2, "mean_charge": -1.9, "in_the_perfect_crystal": -1.81}]}}}, "second_code": {"method": "Our DFT code repeated the stable states in r²SCAN as single points on VASP's structures and spins, with its own PAW files and its own energies of the elements. It then searched each for a lower electronic state, with the spin free and the atoms held. The structures, the band edges, any change in a larger supercell and any hydrogen-like estimate are taken from the first calculation, so those aren't checked.", "levels_above_valence_band": {"(+3/+2)": {"VASP_eV": 0.04, "dft_eV": 0.09, "difference_as_percent_of_the_gap": 0.8}, "(+2/+1)": {"VASP_eV": 2.36, "dft_eV": 2.4, "difference_as_percent_of_the_gap": 0.7}, "(+1/0)": {"VASP_eV": 2.98, "dft_eV": 3.01, "difference_as_percent_of_the_gap": 0.5}, "(0/−1)": {"VASP_eV": 3.77, "dft_eV": 3.82, "difference_as_percent_of_the_gap": 0.8}, "(−1/−2)": {"VASP_eV": 4.54, "dft_eV": 4.54, "difference_as_percent_of_the_gap": 0.0}, "(−2/−3)": {"VASP_eV": 5.5, "dft_eV": 5.52, "difference_as_percent_of_the_gap": 0.4}, "(−3/−4)": {"VASP_eV": 5.67, "dft_eV": 5.65, "difference_as_percent_of_the_gap": -0.3}}, "formation_energy_from_the_elements_in_mid_gap": {"VASP_eV": 2.11, "dft_eV": 2.11, "difference_as_percent": 0.3}, "search_by_charge": {"+3": "It found no state more than 0.05 eV lower.", "+2": "It found no state more than 0.05 eV lower.", "+1": "It found no state more than 0.05 eV lower.", "0": "It found no state more than 0.05 eV lower.", "−1": "It found no state more than 0.05 eV lower.", "−2": "It found no state more than 0.05 eV lower.", "−3": "It found no state more than 0.05 eV lower.", "−4": "It found no state more than 0.05 eV lower."}}}, "HSE06": {"method": {"name": "HSE06 supercell at one k-point, with the atoms relaxed from where r²SCAN left them after a search in PBEsol, and also from where the other hybrid did, and corrected for its size, with r²SCAN's changes of energy in a larger supercell of 168 atoms", "program": "Our DFT code, after the semilocal runs in VASP 6.6.1, with our own scripts for the search, the relaxations and the size correction", "known_error": "As it's run here, against 9 measured levels of interstitials (all in Si or Ge), this method was 0.13 eV off on average, or 12% of the gap (28% at worst), where guessing mid-gap is 26% off. Any that it didn't find in the gap (2) count as at its edge. That missed our pass mark, since it lacked over a fifth of the levels. It gave no value for 1 more. The tests of the method as it's run here weren't blind: the calculation, and our rules for which values count, were refined after results on those cases had been seen, though nothing was fitted to them."}, "values": {"host_band_gap_eV": 5.78, "stable_charges": [2, 1, 0, -1, -2, -4], "further_charges_may_be_stable": true, "transition_levels": [{"charges": "+2/+1", "above_valence_band_eV": 2.47, "below_conduction_band_eV": 3.31}, {"charges": "+1/0", "above_valence_band_eV": 3.34, "below_conduction_band_eV": 2.45}, {"charges": "0/-1", "above_valence_band_eV": 4.18, "below_conduction_band_eV": 1.6}, {"charges": "-1/-2", "above_valence_band_eV": 4.34, "below_conduction_band_eV": 1.45}, {"charges": "-2/-4", "above_valence_band_eV": 5.66, "below_conduction_band_eV": 0.12}]}}, "DD-RSH-CAM": {"method": {"name": "DD-RSH-CAM supercell at one k-point, with the atoms relaxed from where r²SCAN left them after a search in PBEsol, and also from where the other hybrid did, and corrected for its size, with r²SCAN's changes of energy in a larger supercell of 168 atoms", "program": "Our DFT code, after the semilocal runs in VASP 6.6.1, with our own scripts for the search, the relaxations and the size correction", "known_error": "As it's run here, against 9 measured levels of interstitials (all in Si or Ge), this method was 0.23 eV off on average, or 20% of the gap (54% at worst), and mostly too high, where guessing mid-gap is 26% off. Any that it didn't find in the gap (2) count as at its edge. That missed our pass mark, since it lacked over a fifth of the levels. It gave no value for 1 more. The tests of the method as it's run here weren't blind: the calculation, and our rules for which values count, were refined after results on those cases had been seen, though nothing was fitted to them."}, "values": {"host_band_gap_eV": 7.46, "stable_charges": [3, 2, 1, 0, -2, -4], "further_charges_may_be_stable": true, "transition_levels": [{"charges": "+3/+2", "above_valence_band_eV": 0.21, "below_conduction_band_eV": 7.25}, {"charges": "+2/+1", "above_valence_band_eV": 3.56, "below_conduction_band_eV": 3.9}, {"charges": "+1/0", "above_valence_band_eV": 4.62, "below_conduction_band_eV": 2.83}, {"charges": "0/-2", "above_valence_band_eV": 5.75, "below_conduction_band_eV": 1.71}, {"charges": "-2/-4", "above_valence_band_eV": 6.75, "below_conduction_band_eV": 0.71}], "capture_of_a_carrier": {"charge_before": 2, "captures": "electron", "zero_phonon_line_eV": 3.9, "relaxation_energy_eV": 1.09, "mean_phonon_energy_meV": 95, "huang_rhys_factor": 11.5, "classical_barrier_to_nonradiative_capture_eV": 1.8, "emission_peak_if_radiative_eV": 2.81, "emission_width_at_300_K_eV": 0.78}}}}, "formation_energy_from_the_elements_in_mid_gap": {"about": "The guest comes from its element at 0 K, and any atom that it replaces returns to its own, so no compound limits their chemical potentials. The Fermi level is in the middle of HSE06's gap, and each method has its own lowest charge there. The elements have r²SCAN's structures and magnetic orders in each method, but for weak moments and moves worth under 0.05 eV, and any change that r²SCAN found in a larger supercell is added in each. Unless it's noted otherwise, the r²SCAN and rev-vdW-DF2 values are VASP's, shifted by our DFT code's difference from it on single points in r²SCAN. The HSE06 value comes from the same code and supercells as its levels, with no dispersion forces. The rev-vdW-DF2 value comes from single points in VASP on r²SCAN's structures and spins, at each charge within 0.5 eV of the lowest in r²SCAN. HSE06's and rev-vdW-DF2's formation energies haven't been checked against measurements. The charge in mid-gap is +1 in r²SCAN, +1 in HSE06, 0 in rev-vdW-DF2. HSE06's value rests on elemental Cr, and a hybrid is poorly suited to a magnetic metal.", "r²SCAN": {"program": "VASP, shifted towards our DFT code", "charge": 1, "energy_eV": 2.11}, "HSE06": {"program": "our DFT code", "charge": 1, "energy_eV": 1.83, "by_charge_with_fermi_level_at_valence_band_top_eV": {"+2": -3.54, "+1": -1.06, "0": 2.27, "−1": 6.46, "−2": 10.79, "−4": 22.11}}, "rev-vdW-DF2": {"program": "VASP, shifted towards our DFT code", "charge": 0, "energy_eV": 2.06}, "agreement": {"on_the_sign": "they agree", "spread_eV": 0.28, "spread_as_percent_of_the_mean_size": 14}}, "explaining_quantities": {"about": "These are for the first supercell, and the charges that came out stable, except those whose energy is only an estimate. Each functional relaxes from the last one's structure, and stops once it's predicted to gain under 8 meV more (16 in r²SCAN, after its first step), so distances may be a few hundredths of an Å off its own minimum, or still the last one's. One k-point can split bonds that should be equal, by as much as 6% for a soft centre in a narrow gap, and so a splitting of that size doesn't show a real distortion. A guest's move off its site may be false too. Orbitals are Kohn–Sham ones at the supercell's one k-point, which misses the band edges, and count from that functional's own valence-band top with no correction for the cell's charge, so they aren't transition levels. The nearest atoms needn't all be bonded.", "host_band_edges_on_r²SCAN's_structure_with_the_mean_potentials_aligned": {"r²SCAN": {"valence_band_top_eV": 0.0, "conduction_band_bottom_eV": 4.94}, "HSE06": {"valence_band_top_eV": -0.61, "conduction_band_bottom_eV": 5.17}}, "host_static_permittivity_in_r²SCAN_principal_values": [5.0, 5.1, 8.9], "r²SCAN": {"moments_and_shares": "within VASP's atomic spheres", "by_charge": {"+3": {"nearest_atoms_Å": {"N": [2.05, 2.06, 2.09, 2.11, 2.17]}, "largest_move_of_a_host_atom_Å": 0.65, "the_cell's_moment_μB": 3, "moment_on_the_guest_μB": 2.74, "highest_filled_orbital": {"eV": -0.14, "percent_on_the_guest": 0}, "lowest_empty_orbital": {"eV": 0.72, "percent_on_the_guest": 71}}, "+2": {"nearest_atoms_Å": {"N": [2.11, 2.13, 2.18, 2.2, 2.34]}, "largest_move_of_a_host_atom_Å": 0.61, "the_cell's_moment_μB": 4, "moment_on_the_guest_μB": 3.29, "highest_filled_orbital": {"eV": 0.71, "percent_on_the_guest": 76}, "lowest_empty_orbital": {"eV": 2.45, "percent_on_the_guest": 76}}, "+1": {"is_settled": false, "nearest_atoms_Å": {"N": [2.0, 2.14, 2.15, 2.3, 2.35], "C": [2.05]}, "largest_move_of_a_host_atom_Å": 0.69, "the_cell's_moment_μB": 3, "moment_on_the_guest_μB": 2.76, "highest_filled_orbital": {"eV": 1.5, "percent_on_the_guest": 29}, "lowest_empty_orbital": {"eV": 3.05, "percent_on_the_guest": 76}}, "0": {"nearest_atoms_Å": {"N": [2.0, 2.0, 2.28, 2.38, 2.4], "C": [2.01, 2.02]}, "largest_move_of_a_host_atom_Å": 0.7, "the_cell's_moment_μB": 2, "moment_on_the_guest_μB": 2.01, "highest_filled_orbital": {"eV": 1.72, "percent_on_the_guest": 47}, "lowest_empty_orbital": {"eV": 3.72, "percent_on_the_guest": 76}}, "-1": {"nearest_atoms_Å": {"C": [2.02, 2.06, 2.07], "N": [2.04, 2.04, 2.05, 2.38, 2.4]}, "largest_move_of_a_host_atom_Å": 0.7, "the_cell's_moment_μB": 1, "moment_on_the_guest_μB": 1.28, "highest_filled_orbital": {"eV": 2.11, "percent_on_the_guest": 53}, "lowest_empty_orbital": {"eV": 3.97, "percent_on_the_guest": 67}}, "-2": {"nearest_atoms_Å": {"C": [1.95, 2.01, 2.02], "N": [2.04, 2.14, 2.18]}, "largest_move_of_a_host_atom_Å": 0.63, "the_cell's_moment_μB": 2, "moment_on_the_guest_μB": 1.91, "highest_filled_orbital": {"eV": 2.52, "percent_on_the_guest": 36}, "lowest_empty_orbital": {"eV": 4.01, "percent_on_the_guest": 77}}, "-3": {"nearest_atoms_Å": {"C": [2.02, 2.03, 2.1, 2.11], "N": [2.19, 2.2, 2.29, 2.44]}, "largest_move_of_a_host_atom_Å": 0.78, "the_cell's_moment_μB": 3, "moment_on_the_guest_μB": 2.31, "highest_filled_orbital": {"eV": 2.75, "percent_on_the_guest": 49}, "lowest_empty_orbital": {"eV": 3.72, "percent_on_the_guest": 26}}, "-4": {"nearest_atoms_Å": {"C": [1.95, 2.01, 2.03, 2.08], "N": [2.19, 2.2]}, "largest_move_of_a_host_atom_Å": 0.84, "the_cell's_moment_μB": 2, "moment_on_the_guest_μB": 1.92, "highest_filled_orbital": {"eV": 3.03, "percent_on_the_guest": 32}, "lowest_empty_orbital": {"eV": 4.46, "percent_on_the_guest": 43}}}}, "HSE06": {"moments_and_shares": "Hirshfeld's and Voronoi's, in our DFT code", "by_charge": {"+2": {"nearest_atoms_Å": {"N": [2.1, 2.12, 2.18, 2.2, 2.33]}, "largest_move_of_a_host_atom_Å": 0.6, "the_cell's_moment_μB": 4, "moment_on_the_guest_μB": 3.63, "highest_filled_orbital": {"eV": 0.36, "percent_on_the_guest": 57}, "lowest_empty_orbital": {"eV": 3.99, "percent_on_the_guest": 59}}, "+1": {"nearest_atoms_Å": {"N": [2.22, 2.32, 2.32, 2.35, 2.76], "C": [2.66, 2.7]}, "largest_move_of_a_host_atom_Å": 0.26, "the_cell's_moment_μB": 5, "moment_on_the_guest_μB": 4.35, "highest_filled_orbital": {"eV": 2.55, "percent_on_the_guest": 74}, "lowest_empty_orbital": {"eV": 5.56, "percent_on_the_guest": 10}}, "0": {"nearest_atoms_Å": {"C": [1.99], "N": [2.03, 2.33, 2.34, 2.44]}, "largest_move_of_a_host_atom_Å": 0.57, "the_cell's_moment_μB": 4, "moment_on_the_guest_μB": 3.73, "highest_filled_orbital": {"eV": 2.32, "percent_on_the_guest": 70}, "lowest_empty_orbital": {"eV": 5.49, "percent_on_the_guest": 16}}, "-1": {"nearest_atoms_Å": {"C": [2.02, 2.07, 2.07], "N": [2.02, 2.03, 2.04, 2.39, 2.44]}, "largest_move_of_a_host_atom_Å": 0.7, "the_cell's_moment_μB": 1, "moment_on_the_guest_μB": 1.44, "highest_filled_orbital": {"eV": 2.23, "percent_on_the_guest": 38}, "lowest_empty_orbital": {"eV": 5.02, "percent_on_the_guest": 43}}, "-2": {"nearest_atoms_Å": {"C": [1.94, 2.0, 2.01], "N": [2.02, 2.12, 2.15]}, "largest_move_of_a_host_atom_Å": 0.65, "the_cell's_moment_μB": 2, "moment_on_the_guest_μB": 2.09, "highest_filled_orbital": {"eV": 2.6, "percent_on_the_guest": 16}, "lowest_empty_orbital": {"eV": 5.3, "percent_on_the_guest": 54}}, "-4": {"nearest_atoms_Å": {"C": [1.95, 2.02, 2.04, 2.1], "N": [2.18, 2.18]}, "largest_move_of_a_host_atom_Å": 0.83, "the_cell's_moment_μB": 2, "moment_on_the_guest_μB": 2.26, "highest_filled_orbital": {"eV": 3.16, "percent_on_the_guest": 20}, "lowest_empty_orbital": {"eV": 5.51, "percent_on_the_guest": 18}}}}, "DD-RSH-CAM": {"moments_and_shares": "Hirshfeld's and Voronoi's, in our DFT code", "by_charge": {"+3": {"nearest_atoms_Å": {"N": [2.02, 2.03, 2.08, 2.08, 2.18]}, "largest_move_of_a_host_atom_Å": 0.64, "the_cell's_moment_μB": 3, "moment_on_the_guest_μB": 2.93, "highest_filled_orbital": {"eV": -0.14, "percent_on_the_guest": 0}, "lowest_empty_orbital": {"eV": 3.79, "percent_on_the_guest": 63}}, "+2": {"nearest_atoms_Å": {"N": [2.13, 2.15, 2.24, 2.26, 2.34]}, "largest_move_of_a_host_atom_Å": 0.51, "the_cell's_moment_μB": 4, "moment_on_the_guest_μB": 3.72, "highest_filled_orbital": {"eV": -0.13, "percent_on_the_guest": 1}, "lowest_empty_orbital": {"eV": 6.5, "percent_on_the_guest": 50}}, "+1": {"nearest_atoms_Å": {"N": [2.3, 2.38, 2.4, 2.4, 2.79], "C": [2.64, 2.7, 2.77]}, "largest_move_of_a_host_atom_Å": 0.17, "the_cell's_moment_μB": 5, "moment_on_the_guest_μB": 4.5, "highest_filled_orbital": {"eV": 1.82, "percent_on_the_guest": 74}, "lowest_empty_orbital": {"eV": 7.28, "percent_on_the_guest": 5}}, "0": {"nearest_atoms_Å": {"C": [2.0], "N": [2.07, 2.34, 2.38, 2.43]}, "largest_move_of_a_host_atom_Å": 0.59, "the_cell's_moment_μB": 4, "moment_on_the_guest_μB": 3.83, "highest_filled_orbital": {"eV": 2.42, "percent_on_the_guest": 12}, "lowest_empty_orbital": {"eV": 7.25, "percent_on_the_guest": 9}}, "-2": {"nearest_atoms_Å": {"C": [2.02, 2.02, 2.03], "N": [2.09, 2.13, 2.18]}, "largest_move_of_a_host_atom_Å": 0.63, "the_cell's_moment_μB": 2, "moment_on_the_guest_μB": 2.68, "highest_filled_orbital": {"eV": 3.07, "percent_on_the_guest": 11}, "lowest_empty_orbital": {"eV": 7.41, "percent_on_the_guest": 34}}, "-4": {"nearest_atoms_Å": {"C": [1.99, 2.04, 2.16, 2.22], "N": [2.2, 2.23]}, "largest_move_of_a_host_atom_Å": 0.7, "the_cell's_moment_μB": 2, "moment_on_the_guest_μB": 2.99, "highest_filled_orbital": {"eV": 3.58, "percent_on_the_guest": 12}, "lowest_empty_orbital": {"eV": 7.45, "percent_on_the_guest": 19}}}}}, "structure": {"host": {"relaxed_in": "r²SCAN", "relaxed_by": "our DFT code", "cell": {"a": 5.467, "b": 13.926, "c": 4.85}, "sites": [["Si", "8b", 0.097, 0.2023, 0], ["C", "4a", 0, 0, 0.0491], ["N", "8b", 0.0282, 0.0856, 0.0553], ["N", "8b", 0.1257, 0.228, 0.6543]], "starting_structure": "a calculated one from the Materials Project"}, "defect_in_r²SCAN": {"supercell_vectors_Å": [[10.935, 0.0, 0.0], [5.467, -6.963, -7.274], [5.467, 6.963, -7.274]], "the_16_nearest_atoms_from_the_guest_by_charge_Å": {"+3": [["N", -0.73, -1.86, 0.45], ["N", -0.1, 0.06, 2.06], ["N", -0.14, 0.0, -2.09], ["N", -2.1, 0.22, -0.02], ["N", 2.17, -0.06, -0.03], ["C", 2.39, 1.18, -0.03], ["C", -0.07, 1.26, 2.38], ["C", -0.05, 1.2, -2.43], ["Si", -2.34, -1.51, -0.28], ["Si", -0.64, -1.61, 2.23], ["C", -2.66, 1.34, -0.03], ["Si", 0.42, -3.06, -0.26], ["Si", -0.65, -1.62, -2.65], ["N", 0.55, -2.63, -1.92], ["N", 1.91, -2.68, 0.52], ["N", 2.43, 2.37, 0.01]], "+2": [["N", 0.2, -0.09, -2.1], ["N", 0.18, -0.07, 2.12], ["N", -2.18, -0.1, 0.0], ["N", 2.2, 0.1, 0.02], ["N", 0.86, -2.11, 0.54], ["C", -2.4, 1.12, -0.01], ["C", 0.11, 1.11, -2.42], ["C", 0.13, 1.13, 2.44], ["Si", 2.38, -1.64, -0.21], ["Si", 0.72, -1.73, 2.23], ["C", 2.76, 1.21, 0.02], ["Si", -0.34, -3.16, -0.2], ["Si", 0.72, -1.7, -2.61], ["N", -0.47, -2.72, -1.87], ["N", -1.83, -2.73, 0.56], ["N", -2.53, 2.31, 0.03]], "+1, not settled": [["N", -1.99, 0.21, 0.02], ["C", -1.74, -1.08, -0.02], ["N", 0.29, 0.11, -2.12], ["N", 0.29, 0.07, 2.13], ["N", 2.3, -0.09, 0.01], ["N", 0.94, 2.09, 0.52], ["C", 0.21, -1.09, -2.43], ["C", 0.23, -1.13, 2.44], ["Si", 0.81, 1.73, 2.22], ["Si", 2.46, 1.64, -0.23], ["C", 2.85, -1.2, 0.0], ["Si", -0.24, 3.18, -0.22], ["Si", 0.81, 1.72, -2.62], ["N", -2.41, -2.17, -0.04], ["Si", -2.85, 1.68, -0.21], ["N", -0.37, 2.75, -1.89]], "0": [["N", 0.29, -0.2, 1.97], ["N", -1.98, -0.28, -0.17], ["C", -1.72, 1.01, -0.22], ["C", 0.15, 1.07, 1.71], ["N", 0.33, -0.19, -2.25], ["N", 0.94, -2.17, 0.27], ["N", 2.39, -0.03, -0.17], ["C", 0.24, 1.0, -2.59], ["Si", 0.79, -1.8, 1.99], ["Si", 2.47, -1.74, -0.45], ["C", 2.89, 1.1, -0.2], ["N", -2.39, 2.1, -0.3], ["N", 0.15, 2.16, 2.37], ["Si", -0.24, -3.23, -0.46], ["Si", -2.84, -1.74, -0.44], ["N", -1.76, -2.9, 0.3]], "-1": [["C", -1.77, 0.98, -0.07], ["N", 0.27, -0.16, 2.01], ["N", 0.3, -0.23, -2.0], ["N", -2.03, -0.3, -0.02], ["C", 0.16, 1.11, 1.73], ["C", 0.15, 1.05, -1.77], ["N", 0.89, -2.17, 0.42], ["N", 2.4, -0.06, -0.01], ["Si", 0.76, -1.75, 2.13], ["Si", 2.44, -1.76, -0.3], ["C", 2.87, 1.07, -0.04], ["N", -2.4, 2.09, -0.09], ["Si", -0.29, -3.22, -0.3], ["N", 0.08, 2.1, -2.48], ["Si", 0.77, -1.73, -2.65], ["N", 0.14, 2.17, 2.44]], "-2": [["C", -1.77, 0.82, -0.03], ["C", 0.27, 0.81, 1.82], ["C", 0.27, 0.79, -1.83], ["N", -1.98, -0.48, 0.01], ["N", 0.45, -0.51, -2.03], ["N", 0.43, -0.48, 2.09], ["N", 2.56, -0.37, 0.03], ["N", 1.14, -2.66, 0.52], ["Si", 0.91, -2.05, 2.15], ["N", -2.49, 1.89, -0.04], ["C", 3.04, 0.75, 0.0], ["N", 0.29, 1.83, 2.63], ["N", 0.21, 1.76, -2.69], ["Si", 2.56, -2.08, -0.25], ["Si", -2.73, -1.98, -0.23], ["Si", 0.91, -2.01, -2.6]], "-3": [["C", -0.11, 0.66, -1.9], ["C", -0.1, 0.67, 1.91], ["C", 1.97, 0.72, 0.0], ["C", -2.02, 0.59, -0.02], ["N", 0.05, -0.62, -2.1], ["N", 2.12, -0.57, 0.07], ["N", 0.01, -0.6, 2.21], ["N", -2.34, -0.68, 0.0], ["N", 0.66, -2.83, 0.56], ["Si", 2.1, -2.2, -0.22], ["Si", 0.44, -2.2, 2.17], ["N", -0.21, 1.71, 2.67], ["N", -0.28, 1.65, -2.7], ["N", -2.76, 1.66, -0.01], ["N", 2.86, 1.66, -0.01], ["Si", 0.45, -2.16, -2.59]], "-4": [["C", -0.16, 0.57, -1.86], ["C", 1.91, 0.64, 0.05], ["C", -0.12, 0.5, 1.96], ["C", -2.03, 0.45, 0.02], ["N", -0.01, -0.73, -2.07], ["N", 2.09, -0.67, 0.14], ["N", -0.03, -0.71, 2.5], ["N", -2.48, -0.8, 0.05], ["N", 0.57, -2.89, 0.61], ["Si", 2.03, -2.28, -0.16], ["N", -0.27, 1.59, 2.69], ["N", -0.35, 1.53, -2.72], ["N", -2.8, 1.52, 0.06], ["Si", 0.36, -2.28, 2.25], ["N", 2.84, 1.55, 0.05], ["Si", 0.38, -2.26, -2.54]]}}}, "notes": {"on all the methods": ["Charges from +4 to −4 were calculated, in a supercell of 84 atoms whose images lie 10.9 Å apart. There, at one mean-value k-point, away from Γ, VASP relaxed 195 defect structures with PBEsol, and then, with r²SCAN, the best at each charge that the defect held. A relaxation stops, often at its first step in the second functional, once it is predicted to gain under 4 meV more in the first or 8 meV in the second (16 after its first step), and that gain is counted. One that runs out of steps may have up to 50 meV left. The size correction (after Kumagai and Oba) uses a static permittivity of 5.0 to 8.9 by axis. Of the structures in PBEsol, 96 began from random places, at charges of +3, +2, +1, 0, −1, −2, −3 and −4, and two of these came to no usable end. Where PBEsol left other forms near the best there, the lowest few were relaxed in r²SCAN too. Last, 19 in PBEsol began from the best structure of a nearby charge. That stage, with its finds carried to nearby charges, lowered the first supercell's own state by 0.17 eV at +3 and 0.07 eV at +1. Since the first supercell's size can decide between close structures, two more of them, at a charge of −3, were relaxed in r²SCAN in a larger one too. No clearly lower state came of that.", "Only its likeliest places and some random ones were calculated, so a lower one may have been missed.", "A guest that takes a host atom's site, and leaves that atom between the others, can count as this defect too, but the search often misses such forms. The values aren't compared with those of the two as separate defects, which may cost less.", "Only the nearest neighbours are listed, so longer bonds may be left out.", "Every value leaves out spin–orbit coupling, which in r²SCAN hardly changes the host's gap.", "The host was relaxed with its symmetry kept. On a coarser k-mesh that both codes took, VASP's gap with the supercell's PAW files differs from our DFT code's in HSE06 by +0.001 eV (+0.0%), and in DD-RSH-CAM by +0.026 eV (+0.4%).", "DD-RSH-CAM's share of exact exchange comes from the electronic permittivity in r²SCAN, and wasn't made self-consistent. Fitted to the screening in the random-phase approximation on r²SCAN's bands, its inverse range is 1.31 Å⁻¹.", "The search can still miss a lower structure. In 91 settled defects of a random sample, twelve further random starting structures at each charge that they held lowered the least energy at some Fermi level by over 0.1 eV in 11, in r²SCAN's first supercell. The median of those falls was 0.4 eV (17% of the gap), and the largest 1.9 eV. Counting unstable charges too, 27 of 424 states fell by over 0.1 eV. This record's values include no such further random structures.", "At a charge of +3 and +1, the stage with random starts replaced the search's earlier state, for a gain of under 0.5 eV. That earlier state didn't go on to any larger supercell or hybrid, where it could be the lower. ", "To scale any error here, 0.1 eV is 1.7% of this crystal's gap in HSE06. The tests and other runs of ours that the methods' notes cite mostly used earlier builds of the programs."], "on r²SCAN": ["Aligned by the mean electrostatic potential, HSE06's valence-band top lies 0.61 eV below r²SCAN's, and its conduction-band bottom 0.23 eV above r²SCAN's, whose gap is 4.94 eV with the supercell's settings. Unless it is said below, a deep level stays put while those edges move, so its depth changes by that edge's shift.", "With r²SCAN, VASP also relaxed the states that are stable or nearly so in a larger supercell, of 168 atoms whose images lie 13.9 Å apart, and corrected them likewise. That changed their energies by −0.08 eV at +3, −0.06 eV at +2, −0.06 eV at +1, −0.07 eV at 0, −0.10 eV at −1, −0.09 eV at −2, −0.12 eV at −3 and −0.21 eV at −4. The results include those changes, while the structures and the relaxation that follows a capture are the first cell's. Any other charge takes the change of the nearest one that was repeated. Counting from the valence-band top, the first cell alone gave (+3/+2) at 0.03 eV; (+2/+1) at 2.36 eV; (+1/0) at 2.99 eV; (0/−1) at 3.80 eV; (−1/−2) at 4.53 eV; (−2/−3) at 5.52 eV; (−3/−4) at 5.76 eV.", "At a charge of +3, with three unpaired electrons and 93% of the atoms' spin on one Cr, it has 5 N at 2.05 to 2.17 Å. At a charge of +2, with four unpaired electrons and 94% of the atoms' spin on one Cr, it has 5 N at 2.11 to 2.34 Å. At a charge of 0, with two unpaired electrons and 89% of the atoms' spin on one Cr, it has 5 N at 2.00 to 2.40 Å and 2 C at 2.02 Å, and 2 C atoms have moved 0.5 to 0.7 Å towards it. At a charge of −1, with one unpaired electron and 82% of the atoms' spin on one Cr, it has 3 C at 2.02 to 2.07 Å and 5 N at 2.04 to 2.40 Å, and 3 C atoms have moved 0.7 Å towards it.", "By these energies the crystal can't form from N₂ at 1000 K and 1 bar (−1.03 eV for N), so, of the growths that its competing phases allow, the one that needs the least of that gas is taken, whether or not it is the best. These energies put the crystal 82 meV per atom above its competing phases of other formulas, so it is taken as level with them, which narrows the chemical potentials' range or fixes them. From its element at 0 K, whatever else that would form, it costs 1.75 eV less.", "At a charge of 0 the defect can capture a hole from the valence-band top, which frees 2.98 eV. The atoms then move, by 2.9 amu^½ Å in mass-weighted distance, and give 1.54 eV to phonons, so the emission peaks at 1.44 eV. Of that relaxation, 0.25 eV is the correction for the cell's size, mostly for the ions' polarisation beyond it. The motion and its forces are only those within the cell. By the forces that set off that motion, the phonons' mean energy is 78 meV, and so the Huang–Rhys factor is 20. That makes the band 0.82 eV wide at half its height in the cold, and 0.86 eV at 300 K. The two states' parabolas cross 0.34 eV up, which is the classical barrier to capture without light. Any error in HSE06's gap passes into these energies. Stiff modes rule the phonons' mean energy, so the Huang–Rhys factor is a lower bound. This isn't the light of a transition within Cr's own d or f shells, which wasn't calculated. The hole is taken from its band's edge, though by this method it first traps itself in this crystal, by 0.30 eV, which would lower the zero-phonon line by as much. In our tests of an earlier version of this method in GaN, emission peaks were 0.15 to 0.9 eV too low, or 4 to 26% of its gap.", "At a charge of +2 at least one starting structure didn't settle, or moved atoms too far out for this cell, and is left out. Where Cr has a partly filled d or f shell, its levels are less sure, since r²SCAN misplaces such a shell. The spin isn't settled, since in the first supercell, with five unpaired electrons the charge of +1 lies only about 0.09 eV higher than with three. That near the valence-band top, and at so high a charge, (+3/+2) may not lie in the gap at all, given the error of the correction for the cell's size. That near the conduction-band bottom, and at so high a charge, (−2/−3) and (−3/−4) may not lie in the gap at all, given the error of the correction for the cell's size. The search stops at a charge of −4, though the defect may have room for more electrons. So a level may be missing, and the formation energy too high where the Fermi level is high.", "No formation energy is given at a charge of +4, where the spin that lay lowest in PBEsol had some of its charge in a band, so that the one that was kept may be an excited state.", "With the Fermi level less than 0.69 eV above the valence-band top its energy is below zero, so it would form until it had pushed the Fermi level back. No growth is in equilibrium with so unstable a crystal. ", "The size correction reaches 4.0 eV in the first supercell, so the energy at a charge of +3, +2, −3 and −4 is less sure. The level (+3/+2) lies inside r²SCAN's own valence band, and would leave the gap if it moved with that edge to HSE06's. The level (−3/−4) lies inside r²SCAN's own conduction band, and would leave the gap if it moved with that edge to HSE06's. By this method, the last hole at a charge of +3 is bound hardly more deeply, if at all, than one that traps itself in the perfect crystal, which gains 0.30 eV with its self-interaction avoided. So it may belong or pass to the host, and that charge may not be stable. By this method, the last electron at a charge of −2, −3 and −4 is bound hardly more deeply, if at all, than one that traps itself in the perfect crystal, which gains 1.38 eV with its self-interaction avoided. So it may belong or pass to the host, and those charges may not be stable. The charge −3 is stable by only 0.09 eV, which is within this method's error, so it may not be stable at all. Its structure at a charge of −2, −3 and −4 isn't described here, and may differ by bonds that are broken or made. HSE06 often makes so wide a gap too narrow, by a few tenths of an eV or, in the widest, by over 2 eV, so levels may lie further from one edge or both than is given, and one just inside the true gap may be missed. The edges' error also passes into the formation energies of charged states, and of those with a shallow or localised carrier.", "The chemical potentials rest on energies at 0 K in r²SCAN, by our DFT code, of the elements, the host and any competing phases, each relaxed within its symmetry and searched for lower magnetic states in small cells. Those phases were picked from lists of known and predicted crystals by earlier calculations and learned potentials' estimates, so one may have been missed. Unmeasured cells that seem to be only the host with a little of the guest weren't counted."], "on HSE06": ["Our DFT code then relaxed the perfect cell and 16 of the defect's structures in HSE06, on the same lattice. The perfect cell's atoms moved by up to 0.01 Å, which gained 0.07 eV, and the defect's structures were given the same moves beforehand. The valence-band top and the gap of 5.78 eV are HSE06's by our DFT code for the crystal's own cell, whose atoms were relaxed likewise, but on a k-mesh and with its symmetry kept. That widened the gap by 0.01 eV.", "At each structure's end our DFT code searched for a lower electronic state, with the net spin free. The atoms were held in that search, so it can miss a state that is lower only once they have moved. For the states that count it found none more than 0.03 eV lower.", "At a charge of −1 the defect was also relaxed from the structure and spin that it has in DD-RSH-CAM, which gave no clearly lower state that it holds tightly. At a charge of −3 the defect was also relaxed from the structure and spin that it has in DD-RSH-CAM, which gave no clearly lower state that it holds tightly. At a charge of −4 the defect was also relaxed from the structure and spin that it has in DD-RSH-CAM, which gave no clearly lower state that it holds tightly.", "With r²SCAN, VASP also relaxed the states that are stable or nearly so in a larger supercell, of 168 atoms whose images lie 13.9 Å apart, and corrected them likewise. That changed their energies by −0.08 eV at +3, −0.06 eV at +2, −0.06 eV at +1, −0.07 eV at 0, −0.10 eV at −1, −0.09 eV at −2, −0.12 eV at −3 and −0.21 eV at −4. HSE06 wasn't run in that cell, and its energies at those charges are given the same changes. Any other charge takes the change of the nearest one that was repeated.", "It takes more than one electron at once, but there the charge −3 lies 0.07 eV higher, so near that a negative U isn't shown.", "Counting from the valence-band top, the study from r²SCAN's energies, in HSE06's gap of 5.77 eV on r²SCAN's structure, has (+3/+2) at 0.05 eV; (+2/+1) at 2.36 eV; (+1/0) at 2.98 eV; (0/−1) at 3.77 eV; (−1/−2) at 4.54 eV; (−2/−3) at 5.49 eV; (−3/−4) at 5.67 eV.", "At a charge of +2, with four unpaired electrons and 91% of the atoms' spin on one Cr, it has 5 N at 2.10 to 2.33 Å. At a charge of 0, with four unpaired electrons and 89% of the atoms' spin on one Cr, it has 1 C at 1.99 Å and 3 N at 2.03 to 2.34 Å. At a charge of −1, with one unpaired electron and 75% of the atoms' spin on one Cr, it has 3 C at 2.02 to 2.07 Å and 5 N at 2.02 to 2.44 Å, and 3 C atoms have moved 0.7 Å towards it. At a charge of −2, with two unpaired electrons and 85% of the atoms' spin on one Cr, it has 3 C at 1.94 to 2.01 Å and 3 N at 2.02 to 2.15 Å.", "The defect's own relaxation in HSE06 gained 0.12 eV at +4, 0.04 eV at +3, 0.02 eV at +2, 0.06 eV at +1, 0.06 eV at 0, 0.03 eV at −1, 0.04 eV at −2, 0.04 eV at −3 and 0.04 eV at −4.", "Of that relaxation, 0.26 eV is the correction for the cell's size, mostly for the ions' polarisation beyond it. The motion and its forces are only those within the cell. By the forces that set off that motion, the phonons' mean energy is 92 meV. That makes the band 0.70 eV wide at half its height in the cold, and 0.72 eV at 300 K. The two states' parabolas cross 1.5 eV up, which is the classical barrier to capture without light. Any error in HSE06's gap passes into these energies. Stiff modes rule the phonons' mean energy, and far softer ones the atoms' motion, so that Huang–Rhys factor can't be trusted. This isn't the light of a transition within Cr's own d or f shells, which wasn't calculated. This hybrid's light, as it's calculated here, wasn't checked against measurement.", "At a charge of +2 at least one starting structure didn't settle, or moved atoms too far out for this cell, and is left out. Where Cr has a partly filled d or f shell, its levels are less sure, since its starting structures and spins come from semilocal functionals, and a hybrid too can misplace such a shell. That near the conduction-band bottom, and at so high a charge, (−2/−4) may not lie in the gap at all, given the error of the correction for the cell's size. The search stops at a charge of −4, though the defect may have room for more electrons. So a level may be missing where the Fermi level is high.", "The charge −1 is stable by only 0.08 eV, which is within this method's error, so it may not be stable at all. In the study in r²SCAN, the last electron at a charge of −2 and −4 is bound hardly more deeply, if at all, than one that traps itself in the perfect crystal, which gains 1.38 eV with its self-interaction avoided. So it may belong or pass to the host, and those charges may not be stable. HSE06 often makes so wide a gap too narrow, by a few tenths of an eV or, in the widest, by over 2 eV, so levels may lie further from one edge or both than is given, and one just inside the true gap may be missed."], "on DD-RSH-CAM": ["Our DFT code then relaxed the perfect cell and 16 of the defect's structures in DD-RSH-CAM, on the same lattice. The perfect cell's atoms moved by up to 0.05 Å, which gained 0.36 eV, and the defect's structures were given the same moves beforehand. The valence-band top and the gap of 7.46 eV are DD-RSH-CAM's by our DFT code for the crystal's own cell, whose atoms were relaxed likewise, but on a k-mesh and with its symmetry kept. That widened the gap by 0.04 eV. DD-RSH-CAM's share of exact exchange falls from 100% at short range to 30% at long range, which is the inverse of the crystal's electronic permittivity, and is half way between at 0.4 Å.", "At each structure's end our DFT code searched for a lower electronic state, with the net spin free. The atoms were held in that search, so it can miss a state that is lower only once they have moved. At a charge of −2 that search, which begins afresh, ended 0.71 eV higher, so it says little of the state that counts.", "At a charge of −1 the defect was also relaxed from the structure and spin that it has in HSE06, which gave no clearly lower state that it holds tightly. At a charge of −3 the defect was also relaxed from the structure and spin that it has in HSE06, which gave no clearly lower state that it holds tightly. At a charge of −4 the defect was also relaxed from the structure and spin that it has in HSE06, which gave no clearly lower state that it holds tightly.", "With r²SCAN, VASP also relaxed the states that are stable or nearly so in a larger supercell, of 168 atoms whose images lie 13.9 Å apart, and corrected them likewise. That changed their energies by −0.08 eV at +3, −0.06 eV at +2, −0.06 eV at +1, −0.07 eV at 0, −0.10 eV at −1, −0.09 eV at −2, −0.12 eV at −3 and −0.21 eV at −4. DD-RSH-CAM wasn't run in that cell, and its energies at those charges are given the same changes. Any other charge takes the change of the nearest one that was repeated.", "As the Fermi level rises through the gap, the defect's charge goes from +3 to +2, then +1, then 0, then −2, then −4. (+3/+2) lies 0.21 eV above the valence-band top and 7.25 eV below the conduction-band bottom. (+2/+1) lies 3.56 eV above the valence-band top and 3.90 eV below the conduction-band bottom. (+1/0) lies 4.62 eV above the valence-band top and 2.83 eV below the conduction-band bottom. (0/−2) lies 5.75 eV above the valence-band top and 1.71 eV below the conduction-band bottom. It takes more than one electron at once (negative U), and there the charge −1 lies 0.43 eV higher. (−2/−4) lies 6.75 eV above the valence-band top and 0.71 eV below the conduction-band bottom. It takes more than one electron at once, but there the charge −3 lies 0.06 eV higher, so near that a negative U isn't shown.", "Counting from the valence-band top, the study from r²SCAN's energies, in HSE06's gap of 5.8 eV, has (+3/+2) at 0.05 eV; (+2/+1) at 2.36 eV; (+1/0) at 2.98 eV; (0/−1) at 3.77 eV; (−1/−2) at 4.54 eV; (−2/−3) at 5.49 eV; (−3/−4) at 5.67 eV. That puts (+3/+2) 5.73 eV, (+2/+1) 3.42 eV, (+1/0) 2.79 eV, (0/−1) 2.00 eV, (−1/−2) 1.23 eV, (−2/−3) 0.28 eV and (−3/−4) 0.10 eV below HSE06's conduction-band bottom.", "At a charge of +3, with three unpaired electrons and 94% of the atoms' spin on one Cr, it has 5 N at 2.02 to 2.18 Å. At a charge of +2, with four unpaired electrons and 93% of the atoms' spin on one Cr, it has 5 N at 2.13 to 2.34 Å. At a charge of +1, with five unpaired electrons and 90% of the atoms' spin on one Cr, it has 5 N at 2.30 to 2.79 Å and 3 C at 2.64 to 2.77 Å. At a charge of 0, with four unpaired electrons and 91% of the atoms' spin on one Cr, it has 1 C at 2.00 Å and 4 N at 2.07 to 2.43 Å. At a charge of −2, with two unpaired electrons and 78% of the atoms' spin on one Cr, it has 3 C at 2.02 Å and 3 N at 2.09 to 2.18 Å.", "The defect's own relaxation in DD-RSH-CAM gained 0.46 eV at +4, 0.15 eV at +3, 0.15 eV at +2, 0.22 eV at +1, 0.18 eV at 0, 0.50 eV at −1, 0.20 eV at −2, 0.40 eV at −3 and 0.33 eV at −4.", "At a charge of +2 the defect can capture an electron from the conduction-band bottom, which frees 3.90 eV. The atoms then move, by 3.0 amu^½ Å in mass-weighted distance, and give 1.09 eV to phonons, so the emission peaks at 2.81 eV. Of that relaxation, 0.26 eV is the correction for the cell's size, mostly for the ions' polarisation beyond it. The motion and its forces are only those within the cell. By the forces that set off that motion, the phonons' mean energy is 95 meV, and so the Huang–Rhys factor is 11. That makes the band 0.76 eV wide at half its height in the cold, and 0.78 eV at 300 K. The two states' parabolas cross 1.8 eV up, which is the classical barrier to capture without light. Any error in DD-RSH-CAM's gap passes into these energies. Stiff modes rule the phonons' mean energy, so the Huang–Rhys factor is a lower bound. This isn't the light of a transition within Cr's own d or f shells, which wasn't calculated. This hybrid's light, as it's calculated here, wasn't checked against measurement.", "At a charge of +2 at least one starting structure didn't settle, or moved atoms too far out for this cell, and is left out. Where Cr has a partly filled d or f shell, its levels are less sure, since its starting structures and spins come from semilocal functionals, and a hybrid too can misplace such a shell. That near the valence-band top, and at so high a charge, (+3/+2) may not lie in the gap at all, given the error of the correction for the cell's size. The search stops at a charge of −4, though the defect may have room for more electrons. So a level may be missing where the Fermi level is high.", "In the study in r²SCAN, the last hole at a charge of +3 is bound hardly more deeply, if at all, than one that traps itself in the perfect crystal, which gains 0.30 eV with its self-interaction avoided. So it may belong or pass to the host, and that charge may not be stable. In the study in r²SCAN, the last electron at a charge of −4 is bound hardly more deeply, if at all, than one that traps itself in the perfect crystal, which gains 1.38 eV with its self-interaction avoided. So it may belong or pass to the host, and that charge may not be stable."]}, "run_times": ["HSE06 single point, with a search for lower states, in our DFT code, 2 runs (84 to 85 atoms): 262 to 722 s each on 8 vCPUs (AMD EPYC, Intel Xeon).", "HSE06 relaxation, with a search for lower states, in our DFT code, 17 runs (84 to 85 atoms): 236 to 3,914 s each on 8 vCPUs (AMD EPYC, Intel Xeon).", "HSE06 band edges of the host in our DFT code (14 atoms): 15 s on 16 vCPUs (AMD EPYC).", "HSE06 relaxation of the host's own cell in our DFT code (14 atoms): 46 s on 8 vCPUs (Intel Xeon).", "HSE06 band edges of the host in our DFT code (14 atoms): 40 s on 8 vCPUs (AMD EPYC).", "DD-RSH-CAM single point, with a search for lower states, in our DFT code, 2 runs (84 to 85 atoms): 283 to 391 s each on 8 vCPUs (AMD EPYC).", "DD-RSH-CAM relaxation, with a search for lower states, in our DFT code, 18 runs (84 to 85 atoms): 471 to 10,986 s each on 8 vCPUs (AMD EPYC, Intel Xeon).", "DD-RSH-CAM band edges of the host in our DFT code (14 atoms): 22 s on 16 vCPUs (AMD EPYC).", "DD-RSH-CAM relaxation of the host's own cell in our DFT code (14 atoms): 86 s on 8 vCPUs (AMD EPYC).", "DD-RSH-CAM band edges of the host in our DFT code (14 atoms): 120 s on 8 vCPUs (Intel Xeon).", "HSE06 single point of a reference in our DFT code (2 atoms): 151 s on 8 vCPUs (Intel Xeon).", "r²SCAN single point, with a search for lower states, in our DFT code, 9 runs (84 to 85 atoms): 35 to 167 s each on 8 vCPUs (AMD EPYC, Intel Xeon).", "r²SCAN single point of a reference in our DFT code (2 atoms): 21 s on 8 vCPUs (Intel Xeon)."]}